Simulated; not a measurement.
{"formula": "SrPbCdO2Br2", "space_group": "Cm", "property": "elastic stiffness", "method": {"name": "r²SCAN, from the stresses under strains of about 1% with the atoms relaxed, at 0 K", "program": "dft", "known_error": "In our tests of r²SCAN on semiconductors and insulators without moments, the bulk modulus was typically 6% from the measured one (167 crystals), and the shear modulus 4%, mostly too high (57)."}, "notes": ["The constants are the independent ones, in Voigt's notation, with x along a and y in the plane of a and b.", "The first three moduli are a polycrystal's, as Hill's means of Reuss's and Voigt's bounds, and they give the sound speeds and the Debye temperature. The hydrostatic bulk modulus is a single crystal's, in the limit of zero pressure. The minimum conductivity is Cahill's estimate of what vibrations alone would carry in the same solid fully disordered, at high temperature, and isn't the crystal's.", "An elastically stable crystal can still have unstable vibrations.", "The values leave out spin–orbit coupling.", "The remaining notes are on the crystal's structure and ground state.", "The gap in r²SCAN is typically 20 to 30% too narrow, by our tests.", "With spin–orbit coupling a gap in r²SCAN is usually too narrow, so it needn't be nearer the real one than the gap without."], "values": {"bulk_modulus_GPa": 39.9, "shear_modulus_GPa": 18.3, "young_modulus_GPa": 47.7, "poisson_ratio": 0.3, "elastically_stable": true, "elastic_constants_GPa": {"C11": 86.3, "C12": 30.1, "C13": 24.9, "C22": 68.2, "C23": 26.1, "C33": 53.4, "C44": 18.8, "C55": 14.5, "C66": 18.5, "C15": -5.7, "C25": -0.8, "C35": -3.8, "C46": 0.5}, "density_g_per_cm3": 6.11, "hydrostatic_bulk_modulus_GPa": 38.6, "bulk_modulus_bounds_GPa": [38.6, 41.1], "shear_modulus_bounds_GPa": [17.9, 18.8], "universal_anisotropy_index": 0.33, "bulk_over_shear_modulus": 2.17, "young_moduli_along_x_y_z_GPa": [67.6, 50.9, 40.5], "linear_compressibilities_along_x_y_z_per_TPa": [5.72, 7.26, 12.9], "longitudinal_sound_speed_km_per_s": 3.24, "transverse_sound_speed_km_per_s": 1.73, "mean_sound_speed_km_per_s": 1.93, "debye_temperature_K": 202, "minimum_lattice_thermal_conductivity_W_per_m_K": 0.46}, "structure": {"cell": {"a": 12.333, "b": 3.977, "c": 7.839, "beta": 122.19}, "sites": [["Sr", "2a", 0, 0, 0], ["Pb", "2a", 0.3858, 0, 0.5397], ["Cd", "2a", 0.1883, 0, 0.7487], ["O", "2a", 0.0013, 0, 0.6858], ["O", "2a", 0.3778, 0, 0.8226], ["Br", "2a", 0.6084, 0, 0.3999], ["Br", "2a", 0.7472, 0, 0.0646]], "relaxed_in": "r²SCAN", "starting_structure": "a calculated one from the Open Quantum Materials Database"}, "ground_state": {"method": "r²SCAN", "program": "dft", "energy_above_hull_meV_per_atom": 0, "magnetic_order": "none"}, "run_times": {"this_property": ["r²SCAN relaxation in a fixed cell for the elastic constants, 5 runs (7 atoms, 120 k-points): from 34 s (3 steps) to 57 s (5 steps) on 4 vCPUs (Intel Xeon), summing to 4.3 min.", "r²SCAN relaxation in a fixed cell for the elastic constants, 4 runs (7 atoms, 120 k-points): from 24 s to 58 s (both of those: 5 steps) on 16 vCPUs (Intel Xeon), summing to 2.3 min.", "Together these used 54 vCPU-minutes."]}}